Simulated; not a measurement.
{"fragment": "SiH2SiH2", "formula": "Si2H4", "face": "C49-TiSi₂(021)", "about": "Part of a network of reactions for the thermal atomic layer deposition of TiSi2 on itself. The slab was cut from the crystal at rev-vdW-DF2's lattice (a = 3.537, b = 13.585, c = 3.572 Å), and is 8.6 Å thick, with its lowest 56% of atoms held and Si outermost. In rev-vdW-DF2 it had the lowest surface energy, by only 0.1%, of 34 endings of 9 low-index faces that aren't polar, each in its smallest cell, at chemical potentials midway between those of the film's equilibria with its two neighbouring solids. In rev-vdW-DF2's tests of this slab with Cl, CO and an adatom, a finer k-mesh than the energies' moved an energy of adsorption by up to 0.010 eV (0.7%), a wider cell (where the site was the same) by 0.01 eV (0.8%), and more held layers by 0.04 eV (3.3%), where the percentages are of those energies' mean size. By rev-vdW-DF2's static energies this ending would take up more Si even at the film's Si-poor limit, so a lone fragment here binds to a face that would probably be partly covered. The solid TiSi2 of a cycle's reactions is the usual form, against which this one's static energy is -0.015 eV an atom in rev-vdW-DF2. The film is taken to be this form of the crystal, though it may grow in another, or be amorphous.", "method": "Plane-wave PAW DFT. rev-vdW-DF2 made the structures and vibrations, from starts that learned potentials proposed, and r²SCAN+rVV10, optB88-vdW and RPBE are single points on those structures. optB88-vdW is close kin to rev-vdW-DF2, so their agreement shows little, and RPBE has no dispersion, so it binds large fragments too weakly. A star marks what is adsorbed. Each fragment is alone in its cell on a clean face, where a film that grows is crowded and rough. Energies are electronic, with no zero-point energy unless they say so. The slab is Ti30Si60, with its lowest 50 atoms held, in a cell of 1.36 nm² by 25 Å, with a dipole correction. Its k-mesh is 2×2 shifted for structures and 3×3 for energies, which are extrapolated from a Gaussian smearing of 0.2 eV. Each energy had a search for lower electronic states. rev-vdW-DF2's also tested for a magnet, and the other methods have spin only where it found one. Free molecules and solids were relaxed in rev-vdW-DF2 too, in cells and meshes of their own, and each method has one cutoff for them and the slab. Atoms count as bonded within 1.22 times the sum of their covalent radii plus 0.1 Å, and hollows of different stacking aren't told apart. Wavenumbers are with the slab held still, so by the reduced mass the stretch of a bond to one of its atoms is too low, by up to about half where that atom is much the lighter.", "search": "The learned potential PET-MAD relaxed 40 starts, which were made by docking it at random sites. It then tried 16 changes to the lowest. Another learned potential relaxed 96 more starts. DFT relaxed 2 of the proposed structures.", "known_errors": ["Against 9 binding energies of H, O and small molecules on Ru, Rh and Ir, derived from measurements, the mean absolute error was 0.33 eV (29% of the mean size) in rev-vdW-DF2, 0.49 (43%) in r²SCAN+rVV10, 0.33 (29%) in optB88-vdW and 0.29 (25%) in RPBE. In rev-vdW-DF2, all of them were too strong. RPBE's error is mostly that of NH₃ and two alkanes, which it binds too weakly or not at all. In rev-vdW-DF2, 7 differences between them of over 0.2 eV (0.61 on average) were 25% off, and 100% had the right sign. So rev-vdW-DF2 missed our pass mark (0.2 eV and 25%, with differences under 50% off and 85% right in sign). Trends between faces are barely tested. No measured case had a halogen, a precursor or a large ligand, or was on Mo or a compound.", "A random 75 early fragments were searched again, about three times as hard and from another seed. In rev-vdW-DF2 that found a state over 0.1 eV lower (3% of a mean formation energy) in 6 of them, by at most 0.8 eV. The larger ones among them had had about 50 to 65 starts on PET-MAD, where later ones have 112."], "first_starts_that_became_something_else_on_PET-MAD": {"SiH2SiH* + H*": 7, "2 SiH2*": 3}, "formation_energy_eV": {"reaction": "2 SiH4(g) → SiH2SiH2* + 2 H2(g)", "rev-vdW-DF2": -1.65, "r²SCAN+rVV10": -1.74, "optB88-vdW": -1.46, "RPBE": -0.76, "range": "0.98 eV, 70% of their mean size (0.28 eV without RPBE)", "signs": "agree"}, "in_rev-vdW-DF2": {"bonded": "Si to 1 Si and 1 Ti (×2); H to 1 Ti (×2)", "bonds_to_the_slab_Å": {"Si1–Si(s)": [2.31], "Si1–Ti(s)": [2.87], "H2–Ti(s)": [1.99], "Si4–Si(s)": [2.31], "Si4–Ti(s)": [2.86], "H5–Ti(s)": [1.99]}, "own_bonds_Å": {"Si1–H2": 1.57, "Si1–H3": 1.5, "Si1–Si4": 2.36, "Si4–H5": 1.57, "Si4–H6": 1.5}, "bader_charge_e": -0.28, "bader_charges_e": {"Si1": 1.12, "H2": -0.65, "H3": -0.61, "Si4": 1.12, "H5": -0.65, "H6": -0.61}, "work_function_eV": {"clean": 4.95, "with_it": 4.57}, "d_band_centre_of_the_bonded_atoms_when_clean_eV": 1.01, "largest_move_of_a_slab_atom_Å": 0.27, "wavenumbers_cm-1": "132 157 198 289 322 406 411 454 538 569 615 646 1108 1110 1670 1675 2120 2126", "poses_and_their_eV_above_it_on_the_structures_mesh": [["Si to 1 Si and 1 Ti (×2); H to 1 Ti (×2)", 0.0], ["Si to 1 Si and 1 Ti; Si to 1 Si and 2 Ti; H to 1 Ti", 0.48]], "structure_Å": "Si1 0.00 0.00 1.40; H2 0.59 1.40 1.02; H3 -0.67 0.33 2.70; Si4 1.78 -1.55 1.40; H5 3.09 -0.76 1.01; H6 2.20 -2.17 2.70; Ti(s) 0.55 1.50 -0.98; Si(s) -1.33 -0.62 -0.38; Ti(s) 3.19 -0.79 -0.98; Si(s) 1.36 -2.95 -0.38"}, "run_times": ["a search for a fragment's poses with the learned potential PET-MAD (96 atoms): 168 s on 16 vCPUs (AMD EPYC).", "relaxations with a learned potential, and not DFT (96 atoms): 13 s on one shared H100.", "rev-vdW-DF2 relaxation of a slab, 3 runs (90 to 96 atoms): 52 to 234 s each on 16 vCPUs (AMD EPYC, Intel Xeon).", "rev-vdW-DF2 single point on a slab, with a search for lower electronic states, 3 runs (90 to 96 atoms): 31 to 366 s each on 16 vCPUs (AMD EPYC, Intel Xeon).", "r²SCAN+rVV10 single point on a slab, with a search for lower electronic states, 2 runs (90 to 96 atoms): 119 to 617 s each on 16 vCPUs (AMD EPYC, Intel Xeon).", "optB88-vdW single point on a slab, with a search for lower electronic states, 2 runs (90 to 96 atoms): 33 to 36 s each on 16 vCPUs (AMD EPYC).", "RPBE single point on a slab, with a search for lower electronic states, 2 runs (90 to 96 atoms): 44 to 93 s each on 16 vCPUs (AMD EPYC, Intel Xeon).", "rev-vdW-DF2 force constants of an adsorbate by finite differences in the DFT code (96 atoms): 482 s on 16 vCPUs (AMD EPYC)."]}